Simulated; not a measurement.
{"material": "amorphous SiO₂/largely crystalline HfO₂ with an oxide layer of 50% Ca and 50% Sr", "family": "dipole layers between amorphous silica and largely crystalline hafnia", "design": {"dopant": "Sr", "codopant": "Ca", "share": 50}, "added_cations_1e14_per_cm2": {"Ca": 3.63, "Sr": 3.63}, "method": "Learned potentials made this structure. NEP89 quenched the two films, and PET-MAD relaxed them, and then, with every mass set to 25 u, melted the middle of the stack at 5000 K, held it at 3200 K for 4.5 ps, cooled it to 1400 K in 9 ps and then to 100 K, and relaxed it. r²SCAN at 500 eV (PAW, Γ point, dipole correction) then relaxed it for up to 12 steps, towards 0.12 eV/Å. Atoms tagged 0 stayed where the potentials put them, and those tagged 2 moved as one body. The undoped stacks' and crystalline oxides' values were calculated beforehand in the DFT code, with the same PAW files. A threshold shift is the vacuum step of a blank, which is the same stack with a layer of HfO₂, less this stack's.", "check_against_measurements": "This method missed its check: for six elements, differences between mean shifts were 0.32 V off, where 0.25 was allowed and predicting no change gives 0.44. That supports a large change's direction, and not its size. The other quantities are unchecked. No measured shift was compared for Ca. Measured with Sr alone, in other stacks: the most negative of five caps of unknown dose (Kirsch et al., Applied Physics Letters, 2008), whose shifts were 0.25 to 0.6 V in size (Sivasubramani et al., VLSI Symposium 2007).", "limits": "There is no silicon channel, gate metal or fixed charge, and the layer was put at the interface by hand. The potentials have no explicit long-range electrostatics. PET-MAD's energies favour large dipoles more than r²SCAN's do, so it probably exaggerates differences between layers. The slab's free faces can set its gap. The melt's height is fixed by an assumed volume for each oxide, which the added thickness mostly repeats.", "note": "This is one small glass. Its step scatters from glass to glass by 0.6 to 1.2 V, depending on the layer, so only the mean of many is a prediction. A state's shares are as the DFT code divides it among the atoms, and another division would give other shares.", "zero_of_the_shifts": "The blank only adds HfO₂ to HfO₂, which should shift nothing, yet its vacuum step lies 0.26 ± 0.05 V from that of the stack with no layer, for an unknown cause. So the zero of these shifts is unsure by about that much, and those from the blank were mostly more negative than the measured ones.", "threshold_shift_of_all_cells_V": {"mean": -1.178, "standard_error": 0.075, "cells": 127, "mean_from_the_stack_with_no_layer": -0.917}, "r2SCAN": {"vacuum_step_hafnia_less_silica_eV": -0.209, "slab_gap_eV": 4.145, "highest_filled_state_shares": {"Si": 0.0, "O": 0.95, "Hf": 0.04, "Sr": 0.0, "Ca": 0.01}, "lowest_empty_state_shares": {"Si": 0.08, "O": 0.61, "Hf": 0.11, "Sr": 0.12, "Ca": 0.08}, "threshold_shift_V": -1.21, "largest_force_left_eV_per_angstrom": 0.311, "dopants": {"Ca": {"effective_coordination_number": 5.36, "oxygen_bond_angstrom": 2.342, "share_of_its_oxygens_on_Si": 0.26, "share_of_its_oxygens_on_Hf": 0.79}, "Sr": {"effective_coordination_number": 4.41, "oxygen_bond_angstrom": 2.528, "share_of_its_oxygens_on_Si": 0.64, "share_of_its_oxygens_on_Hf": 0.43}}, "Si_O_Si_bridges": 42, "oxygens_on_one_Si": 12, "O_O_bonds": 0}, "structure_from_the_learned_potentials": {"cell_angstrom": [10.5, 10.5, 29.0], "elements": "Si O O Si Si Si Si O O Si Si O Si O O O O O O Si O O Si O O O O Si O Si O Si O O O O O O Si O O O Si O Si O Si Si O Si O Si Si O O Si O O O O O O O Si O Si O O O O O O O O O Hf Hf Hf O O O Hf O Hf O Hf O Hf Hf Hf O O O Hf O O Hf Hf O O Hf Hf O O O Hf O O Hf O O Hf O O O O O Hf Hf O O Hf O O Hf O O Hf Hf O O O O O O O O O O O Hf O O O O O Sr Ca O O Ca Sr Ca O O O Sr O Ca Sr", "tags": "0001100000110101011101100110010111110111010011111000110111100100101010101212122222122221221121121121212111221112112121221122122221112112112111221111111111111111", "positions_angstrom": [[0.76, 0.581, 5.98], [4.452, 4.374, 8.146], [8.65, 3.185, 6.869], [7.435, 4.323, 11.844], [8.933, 3.437, 10.23], [4.683, 7.5, 6.679], [5.706, 1.906, 6.072], [0.191, 9.733, 6.686], [2.17, 0.05, 5.327], [8.631, 1.666, 6.28], [6.317, 6.826, 10.607], [4.929, 6.296, 10.002], [9.533, 9.768, 7.829], [3.545, 6.75, 13.003], [4.379, 6.017, 6.066], [5.269, 5.551, 14.493], [1.183, 1.844, 6.905], [1.419, 1.342, 10.446], [9.441, 1.941, 10.078], [8.548, 10.021, 12.476], [5.341, 3.475, 5.808], [5.744, 10.084, 9.289], [8.555, 0.555, 15.239], [3.704, 10.429, 7.582], [3.813, 7.754, 8.035], [5.235, 0.138, 11.863], [9.123, 4.155, 11.75], [9.352, 4.511, 7.472], [2.787, 3.875, 6.169], [6.046, 4.138, 14.577], [4.206, 8.718, 5.689], [3.834, 6.342, 14.566], [10.2, 9.982, 9.35], [6.984, 5.866, 11.727], [7.275, 4.438, 15.593], [7.724, 10.202, 11.082], [7.197, 1.58, 5.529], [6.075, 8.264, 11.203], [3.22, 4.3, 9.257], [9.776, 1.713, 15.159], [8.646, 0.603, 7.522], [3.307, 3.606, 10.724], [1.56, 3.396, 7.116], [2.054, 3.38, 8.662], [3.562, 7.032, 9.474], [5.055, 2.942, 14.928], [2.316, 7.35, 12.132], [2.883, 1.978, 10.925], [2.908, 7.904, 10.65], [7.62, 7.162, 7.828], [9.89, 1.242, 5.286], [4.726, 0.668, 8.612], [6.13, 9.862, 10.868], [2.853, 1.846, 12.519], [8.622, 8.436, 7.825], [10.443, 0.725, 10.447], [7.416, 6.858, 9.402], [3.891, 1.352, 9.8], [7.289, 3.535, 10.4], [9.582, 4.357, 9.069], [0.354, 4.46, 6.837], [1.485, 8.583, 12.689], [4.675, 0.869, 5.352], [4.265, 4.461, 6.521], [10.045, 0.144, 11.935], [3.661, 10.243, 5.957], [2.568, 5.781, 9.259], [8.454, 5.859, 7.244], [1.228, 6.151, 11.91], [5.608, 1.663, 7.689], [7.955, 0.457, 13.675], [6.298, 7.531, 6.941], [10.198, 5.081, 20.051], [6.634, 1.584, 23.711], [4.141, 7.731, 15.352], [5.196, 1.583, 22.186], [6.494, 1.602, 18.256], [10.452, 5.078, 22.181], [6.309, 10.332, 21.899], [9.079, 5.077, 23.65], [3.783, 6.838, 21.706], [10.446, 1.582, 22.182], [10.082, 4.702, 15.511], [5.194, 8.584, 22.191], [3.781, 10.336, 21.703], [7.782, 10.331, 23.283], [9.041, 3.323, 21.698], [3.707, 6.749, 19.603], [7.784, 6.831, 23.284], [7.785, 3.328, 23.281], [1.544, 8.588, 16.29], [7.589, 7.125, 17.738], [3.823, 8.588, 23.663], [8.942, 6.783, 19.5], [2.554, 5.228, 19.071], [9.034, 6.833, 21.699], [3.646, 10.389, 19.556], [8.791, 10.306, 19.644], [1.382, 8.583, 23.71], [7.731, 5.181, 19.62], [2.532, 6.833, 23.288], [8.875, 3.509, 19.604], [6.318, 3.331, 21.89], [10.24, 1.641, 20.107], [10.24, 8.63, 20.019], [3.559, 3.455, 19.451], [1.068, 3.33, 21.89], [6.64, 5.079, 23.711], [0.98, 1.623, 18.52], [9.174, 9.632, 15.588], [2.509, 8.42, 19.187], [2.534, 3.331, 23.285], [2.292, 0.108, 17.886], [4.866, 7.05, 18.035], [1.061, 6.833, 21.897], [4.942, 8.668, 20.093], [1.059, 10.334, 21.897], [6.305, 8.504, 18.508], [2.53, 10.334, 23.287], [9.075, 8.583, 23.654], [10.19, 10.473, 18.142], [3.429, 9.215, 16.409], [3.825, 1.583, 23.66], [3.79, 3.329, 21.702], [8.89, 3.26, 16.21], [6.31, 6.834, 21.9], [1.388, 5.08, 23.711], [10.446, 8.584, 22.183], [5.201, 5.08, 22.187], [7.494, 1.415, 16.157], [4.926, 3.043, 17.99], [7.723, 8.483, 19.948], [9.031, 10.334, 21.697], [4.887, 5.033, 20.053], [5.079, 1.332, 19.899], [6.635, 8.582, 23.714], [2.495, 1.655, 19.896], [7.759, 1.642, 19.795], [1.382, 1.586, 23.712], [7.339, 10.23, 18.179], [0.798, 8.76, 18.17], [7.614, 3.282, 17.914], [3.828, 5.082, 23.656], [9.075, 1.578, 23.656], [10.104, 3.14, 17.898], [8.819, 8.51, 12.896], [1.167, 4.375, 13.456], [3.644, 2.145, 16.376], [10.305, 7.014, 17.88], [2.221, 3.041, 17.74], [6.242, 5.136, 17.914], [0.987, 10.22, 14.211], [4.734, 1.161, 13.564], [3.347, 0.2, 15.174], [2.644, 5.412, 15.162], [4.811, 10.024, 17.789], [10.079, 7.683, 11.101], [6.735, 3.687, 13.122], [1.177, 5.065, 17.212], [8.942, 7.217, 15.656]]}, "structure_after_r2SCAN": {"cell_angstrom": [10.5, 10.5, 29.0], "elements": "Si O O Si Si Si Si O O Si Si O Si O O O O O O Si O O Si O O O O Si O Si O Si O O O O O O Si O O O Si O Si O Si Si O Si O Si Si O O Si O O O O O O O Si O Si O O O O O O O O O Hf Hf Hf O O O Hf O Hf O Hf O Hf Hf Hf O O O Hf O O Hf Hf O O Hf Hf O O O Hf O O Hf O O Hf O O O O O Hf Hf O O Hf O O Hf O O Hf Hf O O O O O O O O O O O Hf O O O O O Sr Ca O O Ca Sr Ca O O O Sr O Ca Sr", "tags": "0001100000110101011101100110010111110111010011111000110111100100101010101212122222122221221121121121212111221112112121221122122221112112112111221111111111111111", "positions_angstrom": [[0.76, 0.581, 5.98], [4.452, 4.374, 8.146], [8.65, 3.185, 6.869], [7.483, 4.374, 11.778], [8.954, 3.432, 10.215], [4.683, 7.5, 6.679], [5.706, 1.906, 6.072], [0.191, 9.733, 6.686], [2.17, 0.05, 5.327], [8.631, 1.666, 6.28], [6.316, 6.887, 10.617], [4.878, 6.414, 10.097], [9.533, 9.768, 7.829], [3.492, 6.999, 12.781], [4.379, 6.017, 6.066], [5.275, 5.756, 14.113], [1.183, 1.844, 6.905], [1.474, 1.354, 10.456], [9.49, 1.959, 10.008], [8.579, 10.353, 12.564], [5.341, 3.475, 5.808], [5.742, 10.119, 9.347], [9.102, 1.432, 14.928], [3.704, 10.429, 7.582], [3.813, 7.754, 8.035], [5.099, 0.073, 11.931], [9.153, 4.171, 11.71], [9.352, 4.511, 7.472], [2.787, 3.875, 6.169], [6.152, 4.457, 14.453], [4.206, 8.718, 5.689], [3.935, 6.662, 14.323], [10.211, 10.001, 9.337], [7.072, 5.927, 11.679], [7.414, 4.956, 15.332], [7.661, 10.446, 11.21], [7.197, 1.58, 5.529], [6.261, 8.332, 11.224], [3.217, 4.311, 9.254], [10.064, 2.781, 14.622], [8.646, 0.603, 7.522], [3.328, 3.632, 10.721], [1.56, 3.396, 7.116], [2.054, 3.38, 8.662], [3.511, 7.082, 9.478], [5.27, 3.24, 14.96], [2.18, 7.516, 12.004], [2.934, 2.0, 10.927], [2.756, 8.039, 10.513], [7.62, 7.162, 7.828], [9.89, 1.242, 5.286], [4.726, 0.668, 8.612], [6.115, 9.932, 10.948], [2.989, 1.842, 12.513], [8.622, 8.436, 7.825], [10.492, 0.759, 10.408], [7.366, 6.851, 9.372], [3.919, 1.404, 9.776], [7.309, 3.55, 10.359], [9.582, 4.357, 9.069], [0.354, 4.46, 6.837], [1.342, 8.723, 12.62], [4.675, 0.869, 5.352], [4.265, 4.461, 6.521], [10.08, 0.23, 11.89], [3.661, 10.243, 5.957], [2.574, 5.79, 9.257], [8.454, 5.859, 7.244], [1.092, 6.319, 11.827], [5.608, 1.663, 7.689], [8.136, 1.052, 13.594], [6.298, 7.531, 6.941], [10.709, 5.837, 19.817], [7.174, 2.352, 23.507], [4.426, 8.039, 15.011], [5.736, 2.351, 21.981], [6.966, 2.37, 18.115], [10.992, 5.846, 21.977], [6.849, 11.1, 21.694], [9.619, 5.845, 23.445], [4.323, 7.606, 21.502], [10.986, 2.35, 21.978], [10.248, 5.614, 15.407], [5.734, 9.352, 21.987], [4.321, 11.104, 21.499], [8.322, 11.099, 23.079], [9.581, 4.091, 21.494], [4.189, 7.532, 19.411], [8.324, 7.599, 23.079], [8.325, 4.096, 23.077], [2.107, 9.11, 16.211], [7.987, 7.903, 17.519], [4.363, 9.356, 23.459], [9.427, 7.556, 19.311], [3.036, 6.031, 18.851], [9.574, 7.601, 21.494], [4.13, 11.14, 19.384], [9.291, 11.08, 19.454], [1.922, 9.351, 23.506], [8.225, 5.969, 19.405], [3.072, 7.601, 23.084], [9.363, 4.289, 19.399], [6.858, 4.099, 21.686], [10.75, 2.406, 19.916], [10.759, 9.418, 19.839], [4.019, 4.234, 19.228], [1.608, 4.098, 21.686], [7.18, 5.847, 23.507], [1.438, 2.376, 18.34], [10.008, 10.634, 15.177], [2.997, 9.207, 19.088], [3.074, 4.098, 23.08], [2.7, 0.821, 17.736], [5.184, 8.017, 17.695], [1.601, 7.6, 21.693], [5.467, 9.392, 19.9], [1.599, 11.102, 21.693], [6.804, 9.318, 18.328], [3.07, 11.102, 23.083], [9.615, 9.351, 23.449], [10.638, 11.226, 17.93], [4.036, 9.465, 16.307], [4.365, 2.351, 23.455], [4.33, 4.097, 21.498], [9.168, 4.072, 16.017], [6.85, 7.602, 21.695], [1.928, 5.848, 23.506], [10.986, 9.351, 21.979], [5.741, 5.848, 21.982], [8.1, 2.131, 16.03], [5.367, 3.759, 17.828], [8.234, 9.253, 19.752], [9.571, 11.101, 21.492], [5.393, 5.855, 19.791], [5.613, 2.054, 19.733], [7.175, 9.35, 23.509], [3.017, 2.418, 19.689], [8.278, 2.424, 19.6], [1.922, 2.354, 23.508], [7.823, 11.005, 18.004], [1.305, 9.556, 18.025], [8.011, 4.097, 17.75], [4.368, 5.85, 23.451], [9.615, 2.346, 23.452], [10.517, 3.84, 17.65], [8.69, 8.872, 13.15], [1.12, 4.658, 13.548], [4.058, 2.348, 16.452], [10.735, 7.832, 17.716], [2.683, 3.769, 17.554], [6.665, 5.926, 17.71], [1.733, 10.64, 13.916], [5.162, 1.56, 13.426], [3.996, 0.476, 15.075], [2.746, 5.848, 15.044], [5.266, 10.809, 17.615], [9.809, 7.833, 11.315], [6.736, 3.755, 13.032], [1.538, 5.788, 17.086], [9.481, 8.136, 15.46]]}, "run_times": ["melt and quench of 2 cells with the learned potential PET-MAD, 64 runs (160 atoms): 1,929 to 5,325 s each on 4 vCPUs (AMD EPYC, Intel Xeon).", "r²SCAN relaxation, 127 runs (160 atoms): 106 to 887 s each on 16 vCPUs (AMD EPYC, Intel Xeon).", "HSE06 single point, 4 runs (160 atoms): 398 to 723 s each on 16 vCPUs (AMD EPYC, Intel Xeon)."]}